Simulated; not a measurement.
{"formula": "Sr2Ti7O16", "space_group": "R-3", "property": "Seebeck coefficient against doping and temperature", "of": {"carriers": "electrons"}, "method": {"name": "Boltzmann equation at a constant relaxation time, on HSE06's bands with spin–orbit coupling, as our own script fitted them to its levels and r²SCAN's", "program": "The DFT code and BoltzTraP2 26.3.1", "known_error": "In our only tests with gaps over 1 eV in r²SCAN, on three oxides and TiCoSb, whose gaps reach 2.2 eV, it fell short of all 14 measured coefficients, typically by a third. Our checks add no k-points between the lines that a note describes, so a value can occasionally be off by several times what they show, above all where many bands cross near an edge, as in a supercell."}, "notes": ["Each mass is that of one parabolic band with as many electrons and the same conductivity or Seebeck coefficient.", "The values without an axis are for grains of all orientations side by side.", "While one sign of carrier conducts, the coefficient depends on how the relaxation time changes with energy, and not on its length. The second set of values has scattering in proportion to the density of states, which in doped crystals missed measurements by more, nearly always falling short, and sometimes had the wrong sign.", "Doping only moves the Fermi level in the static crystal's bands, which is crude at 10²¹ per cm³. Phonon drag and polarons are left out, and whether the crystal can be so doped or so heated isn't calculated.", "The remaining notes are on the crystal's structure and ground state.", "The gap in r²SCAN is typically 20 to 30% too narrow, by our tests."], "caution": "Some of these results are doubtful; see the notes after them.", "structure": {"cell": {"a": 6.094, "c": 25.025}, "sites": [["Sr", "6c", 0, 0, 0.3333], ["Ti", "3a", 0, 0, 0], ["Ti", "18f", 0.0007, 0.3731, 0.8831], ["O", "6c", 0, 0, 0.2323], ["O", "6c", 0, 0, 0.4322], ["O", "18f", 0.0059, 0.2699, 0.9551], ["O", "18f", 0.0171, 0.2837, 0.1373]], "relaxed_in": "r²SCAN", "starting_structure": "a guess, made by putting other elements into a known structure and scaling its cell"}, "values": {"net_doping_per_cm3": [1e+18, 1e+19, 1e+20, 1e+21], "seebeck_coefficient_microvolt_per_K": {"300 K": [-820, -622, -424, -226], "600 K": [-865, -667, -468, -268], "900 K": [-885, -686, -488, -288]}, "seebeck_coefficient_with_scattering_by_density_of_states_microvolt_per_K": {"300 K": [-828, -630, -432, -241], "600 K": [-878, -679, -480, -281], "900 K": [-893, -694, -496, -295]}, "seebeck_coefficient_by_axis_microvolt_per_K": {"a": {"300 K": [-807, -609, -411, -216], "600 K": [-861, -663, -464, -265], "900 K": [-884, -685, -487, -287]}, "c": {"300 K": [-829, -630, -432, -233], "600 K": [-867, -669, -470, -270], "900 K": [-886, -687, -489, -288]}}, "conductivity_over_relaxation_time_1e18_per_ohm_m_s": {"300 K": [0.0044, 0.044, 0.44, 4.2], "600 K": [0.0039, 0.039, 0.39, 3.9], "900 K": [0.0036, 0.036, 0.36, 3.5]}, "conductivity_over_relaxation_time_by_axis_1e18_per_ohm_m_s": {"a": {"300 K": [0.0025, 0.025, 0.25, 2.4], "600 K": [0.0021, 0.021, 0.21, 2.1], "900 K": [0.0019, 0.019, 0.19, 1.9]}, "c": {"300 K": [0.008, 0.08, 0.8, 7.9], "600 K": [0.0075, 0.075, 0.75, 7.4], "900 K": [0.0069, 0.069, 0.69, 6.8]}}, "fermi_level_above_the_conduction_band_bottom_eV": {"300 K": [-0.19, -0.13, -0.07, -0.01], "600 K": [-0.42, -0.3, -0.19, -0.06], "900 K": [-0.67, -0.49, -0.31, -0.12]}, "conductivity_mass_in_electron_masses": {"300 K": [6.4, 6.4, 6.5, 6.7], "600 K": [7.2, 7.2, 7.2, 7.3], "900 K": [7.9, 7.9, 7.9, 8.0]}, "seebeck_mass_in_electron_masses": {"300 K": [13, 13, 13, 12], "600 K": [8.9, 8.9, 8.8, 8.5], "900 K": [6.9, 6.9, 6.9, 6.6]}, "highest_power_factor_over_relaxation_time_1e10_W_per_m_K2_s": {"300 K": 22, "600 K": 28, "900 K": 29}, "doping_at_that_power_factor_per_cm3": {"300 K": 1e+21, "600 K": 1e+21, "900 K": 1e+21}, "seebeck_coefficient_at_that_power_factor_microvolt_per_K": {"300 K": -226, "600 K": -268, "900 K": -288}, "gap_of_these_bands_eV": 4.15}, "ground_state": {"method": "r²SCAN", "program": "dft", "energy_above_hull_meV_per_atom": 69, "magnetic_order": "none"}, "notes_on_the_results": {"notes": ["The electrons are so heavy that they may hop rather than move in bands, which the calculation assumes.", "The bands are r²SCAN's, corrected by a fit to HSE06's own levels at 34 k-points. Near the edges the fit misses a point that is left out of it by about 2 meV, on average.", "The bands have a gap of 4.15 eV, against a gap of 2.97 eV in r²SCAN with spin–orbit coupling.", "Within 0.3 eV of their bottom, the conduction bands have minima at a point near k = (0.32, −0.06, 1.37) (6 valleys) and at a point near k = (0.32, −0.11, 1.39) (6 valleys, 0.15 eV higher). Here k is in the reciprocal axes of the conventional cell. Valleys with a barrier of under 15 meV between them count as one. Where two bands cross, the interpolation can make the crossing look like a valley.", "The sums count the calculated bands' states within 1.2 eV of the band edges, with BoltzTraP2's limit on the Fermi function's argument (fd._FD_XMAX) set to 60. For the second set, our script finds the mean squared velocity at each energy in bins of 0.005 meV, on up to eight randomly shifted k-meshes.", "BoltzTraP2 interpolated the bands from 505 k-points that symmetry leaves distinct, and misses further points near the edges by about 1 meV. The crystal's lattice planes lie up to 8.3 Å apart, so each k-point near a band edge was put on a line of 16 across the zone, at right angles to those planes. As a check, the sums were repeated with lines of half as many, and with a Fourier series that is smoother from one line to the next, each time with other random shifts. That changes the given tables of Seebeck coefficients and conductivities by 3% or less, with a coefficient's size taken as at least 86 μV/K and at most 500.", "The highest power factor is sought among the dopings of 10¹⁷ to 10²¹ per cm³ that give the coefficient the carriers' own sign, and leave the Fermi level within 0.5 eV of the gap. At 300, 600 and 900 K it is still rising at one of those limits."]}, "run_times": {"this_property": ["r²SCAN+SOC single point with band energies, 6 runs (25 atoms, 49 k-points): from 13 s (bands at 4 k-points) to 43 s (bands at 55 k-points) on 16 vCPUs (AMD EPYC), summing to 3.0 min.", "Gaussian-process model of a hybrid's correction to the bands, 3 runs: 1 to 2 s each on 4 vCPUs, summing to 5 s.", "HSE06+SOC single point with band energies, 4 runs (25 atoms, 16 k-points, light settings): from 69 s (bands at 6 k-points) to 2.0 min (bands at 9 k-points) on 32 vCPUs (AMD EPYC), summing to 6.8 min.", "r²SCAN+SOC single point with band energies, 5 runs (25 atoms, 49 k-points): from 1.8 min to 2.9 min (both of those: bands at 68 k-points) on 16 vCPUs (Intel Xeon), summing to 11 min.", "BoltzTraP2, band interpolation and Boltzmann transport, 3 runs (25 atoms, 26 bands): from 30 s (505 irreducible k-points) to 42 s (253 irreducible k-points) on 4 vCPUs (AMD EPYC), summing to 1.8 min.", "BoltzTraP2, band interpolation and search for valleys (25 atoms, 26 bands, 170 irreducible k-points): 3 s on 4 vCPUs (AMD EPYC).", "Together these used 7.5 vCPU-hours."]}}